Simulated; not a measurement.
{"formula": "Sm3BeCrS7", "space_group": "P6_3", "property": "relaxed structure and formation energy", "method": {"name": "r²SCAN", "program": "our DFT code", "known_error": "On compounds of trivalent lanthanides with 4f in the core in our tests, it missed measured volumes by 1.5% and five formation enthalpies by 0.1 eV per atom on average. Its competing phases and elements may have used one too. Put on one zero, their energies agreed within 0.13 meV per atom in nine of ten, but about one magnetic run in fifty ended in another state."}, "notes": ["The hull is built from a list of measured and predicted phases of these elements, in the same method. Most of those were relaxed by a learned potential and then loosely by DFT, which in a few left the potential's cell as it was.", "A label such as S1 counts that element's sites, in the structure's order.", "Our list of phases has no other structure of this formula, so none was compared.", "Sm is calculated as trivalent, with its 4f electrons held in the core, so their moment and levels are left out. Its PAW file is pslibrary's, regenerated with an added f projector that was set by agreement with VASP.", "Holding 4f in the core leaves false steps in formation energy from one lanthanide to the next. The energy above the hull mostly cancels these steps. A frozen 4f shell overstates the lanthanides' contraction. In our r²SCAN tests against measured cells, insulators' volumes were typically 2% too large with Pr or Nd and 1 to 2% too small with Dy to Tm, against 0.5% too large with Y, La or Lu. Sm's empty 4f level may really lie below the conduction band, and narrow the gap.", "r²SCAN can choose the wrong magnetic order, or give one to a crystal that really has none."], "caution": "Some of these results are doubtful; see the notes after them.", "structure": {"cell": {"a": 9.753, "c": 6.05}, "sites": [["Sm", "6c", 0.1538, 0.3934, 0], ["Be", "2b", "1/3", "2/3", 0.413], ["Cr", "2a", 0, 0, 0.322], ["S", "2b", "1/3", "2/3", 0.7608], ["S", "6c", 0.0906, 0.223, 0.5779], ["S", "6c", 0.1032, 0.58, 0.2832]], "relaxed_in": "r²SCAN", "before_relaxation": {"source": "a calculated one from the Materials Project", "space_group": "P6_3", "cell": {"a": 9.796, "c": 5.997}, "sites": [["Sm", "6c", 0.1425, 0.3907, 0], ["Be", "2b", "1/3", "2/3", 0.4173], ["Cr", "2a", 0, 0, 0.2777], ["S", "2b", "1/3", "2/3", 0.766], ["S", "6c", 0.0811, 0.2231, 0.5357], ["S", "6c", 0.1067, 0.5871, 0.2826]]}}, "values": {"formation_energy_eV_per_atom": -1.895, "energy_above_hull_meV_per_atom": 34, "band_gap_eV": 1.46, "gap_is_direct": true, "least_direct_gap_eV": 1.46, "density_g_per_cm3": 4.91, "volume_Å3_per_atom": 20.77, "magnetic_order_without_4f_moments": "antiferromagnetic", "kind_of_order_is_decided_in_this_method": true, "net_moment_without_4f_moments_μB_per_formula_unit": 0.0, "dimensions_of_bonding": 3, "is_polar": true, "nearest_neighbours_Å": {"Be–S": 2.1, "Cr–S": 2.4, "Sm–S": 2.72}, "neighbours": {"Sm": "7 S at 2.72 to 2.98 Å [1 more S at 3.79 Å]", "Be": "4 S (1 at 2.10 and 3 at 2.11 Å) [BeS₄ tetrahedron]", "Cr": "6 S (3 at 2.40 and 3 at 2.45 Å) and 2 Cr at 3.03 Å [CrS₆ octahedron, angles 84 to 95°]", "S1": "1 Be at 2.10 Å and 3 Sm at 2.76 Å", "S2": "2 Cr at 2.40 and 2.45 Å (77° apart) and 3 Sm (1 at 2.91, 1 at 2.94 and 1 at 2.98 Å)", "S3": "1 Be at 2.11 Å and 3 Sm (1 at 2.72, 1 at 2.83 and 1 at 2.95 Å)"}, "shortest_distances_of_other_pairs_Å": {"Sm–Be": 3.43, "Sm–Cr": 3.52}, "lowest_mixture_of_other_formulas": [{"formula": "Sm3CrS6", "space_group": "Pnnm", "share_of_atoms": 0.833, "formation_energy_eV_per_atom": -2.07, "structure_is_from": "the Materials Project"}, {"formula": "BeS", "space_group": "F-43m", "share_of_atoms": 0.167, "formation_energy_eV_per_atom": -1.222, "structure_is_from": "the Materials Project"}], "energy_above_that_mixture_meV_per_atom": 34}, "notes_on_the_results": {"notes": ["DFT reaches this structure both by itself and after a learned potential has taken the relaxation's first steps. No distortion of lower symmetry was looked for, except any that an order of spins or orbitals brings, so the crystal may be unstable against one.", "Through its 7 S, Sm shares a face with 1 Cr, edges with 4 Sm, 1 Be and 1 Cr, and corners with 6 Sm, 2 Be and 1 Cr. Through its 4 S, Be shares edges with 3 Sm, and corners with 6 Sm. Through its 6 S, Cr shares faces with 3 Sm and 2 Cr, edges with 3 Sm, and corners with 3 Sm.", "The formation energy is relative to rhombohedral Sm, hcp Be, antiferromagnetic bcc Cr and orthorhombic S₈.", "The relaxed crystal is itself among the listed phases, one from the Materials Project, and the Materials Project or the COD lists a sample in its space group.", "The band gap is direct, at Γ.", "Without a U, the gap in r²SCAN of a compound with moments on an open d shell can be several times too narrow."]}, "run_times": {"relaxation_and_ground_state": ["The learned potential PET-OMat, first guess at the structure, which DFT may not use (24 atoms): 13 s on 4 vCPUs (Intel Xeon).", "Our DFT code, r²SCAN single point, 4 runs (24 atoms, 36 k-points): from 20 s (light settings) to 43 s (spin-polarised) on 4 vCPUs (AMD EPYC), summing to 2.4 min.", "Our DFT code, r²SCAN single point, 8 runs (spin-polarised): from 15 s (24 atoms, 36 k-points, light settings) to 66 s (48 atoms, 32 k-points, light settings) on 16 vCPUs (AMD EPYC), summing to 4.5 min.", "Our DFT code, r²SCAN relaxation, 5 runs (spin-polarised): from 16 s (24 atoms, 16 k-points, 5 steps) to 66 s (48 atoms, 18 k-points, 5 steps) on 16 vCPUs (AMD EPYC), summing to 2.8 min.", "Our DFT code, r²SCAN single point with band energies, 3 runs (24 atoms, 96 k-points, spin-polarised): from 30 s (bands at 9 k-points) to 47 s (bands at 59 k-points) on 16 vCPUs (AMD EPYC), summing to 1.8 min.", "Together these used 2.6 vCPU-hours."]}}